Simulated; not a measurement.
{"formula": "NaV2Br8", "space_group": "C2/m", "property": "relaxed structure and formation energy", "method": {"name": "r²SCAN+U+rVV10 (U = 1 eV on V)", "program": "dft", "known_error": "On oxides and halides with a U in our tests, it missed measured formation enthalpies by 0.03 eV per atom and volumes by 2% on average. Its competing phases and elements may have used any of our builds. Put on one zero, their energies agreed within 0.13 meV per atom in nine of ten, but about one magnetic run in fifty ended in another state."}, "notes": ["A learned potential took the relaxation's first steps, and DFT finished it. No distortion of lower symmetry was looked for, except any that an order of spins or orbitals brings, so the crystal may be unstable against one.", "The hull is built from a list of measured and predicted phases of these elements, in the same method. Most of those were relaxed by a learned potential and then loosely by DFT, which in a few left the potential's cell as it was.", "The energies of the metals with a U, and of O₂, F₂ and Cl₂, each have a shift that is fitted to measured formation enthalpies.", "A label such as Br1 counts that element's sites, in the structure's order.", "The formation energy is relative to bcc Na, V's fitted energy and solid Br₂.", "Our list of phases has no other structure of this formula, so none was compared.", "r²SCAN+U+rVV10 can choose the wrong magnetic order, or give one to a crystal that really has none."], "caution": "Some of these results are doubtful; see the notes after them.", "values": {"formation_energy_eV_per_atom": -0.98, "energy_above_hull_meV_per_atom": 109, "band_gap_eV": 0.0, "states_at_fermi_level_per_eV_per_atom": 0.29, "unenhanced_sommerfeld_coefficient_mJ_per_K2_per_mol_of_atoms": 0.68, "density_g_per_cm3": 3.53, "volume_Å3_per_atom": 32.68, "magnetic_order": "ferromagnetic", "kind_of_order_is_decided_in_this_method": true, "net_moment_μB_per_formula_unit": 3.0, "dimensions_of_bonding": 1, "is_polar": false, "nearest_neighbours_Å": {"V–Br": 2.31, "Na–Br": 2.94}, "neighbours": {"Na": "6 Br at 2.94 Å [NaBr₆ octahedron, angles 80 to 100°]", "V": "4 Br (1 at 2.31, 1 at 2.34 and 2 at 2.35 Å) [VBr₄ tetrahedron]", "Br1": "1 V at 2.34 Å and 1 Na at 2.94 Å", "Br2": "1 V at 2.31 Å", "Br3": "1 V at 2.35 Å and 1 Na at 2.94 Å"}, "shortest_distances_of_other_pairs_Å": {"Na–V": 3.61}, "lowest_mixture_of_other_formulas": [{"formula": "VBr3", "space_group": "P-1", "share_of_atoms": 0.727, "formation_energy_eV_per_atom": -1.048, "structure_is_by_analogy": true}, {"formula": "NaBr", "space_group": "Fm-3m", "share_of_atoms": 0.182, "formation_energy_eV_per_atom": -1.8, "structure_is_from": "the Materials Project"}, {"formula": "Br2", "share_of_atoms": 0.091}], "energy_above_that_mixture_meV_per_atom": 109}, "structure": {"cell": {"a": 14.185, "b": 7.72, "c": 6.583, "beta": 94.1}, "sites": [["Na", "2a", 0, 0, 0], ["V", "4i", 0.1742, 0, 0.6268], ["Br", "4i", 0.1736, 0, 0.2716], ["Br", "4i", 0.3272, 0, 0.7732], ["Br", "8j", 0.0916, 0.2438, 0.7341]], "relaxed_in": "r²SCAN+U+rVV10 (U = 1 eV on V)", "before_relaxation": {"source": "a calculated one from the Alexandria database", "space_group": "C2/m", "cell": {"a": 13.465, "b": 10.268, "c": 6.82, "beta": 97.86}, "sites": [["Na", "2a", 0, 0, 0], ["V", "4i", 0.1973, 0, 0.6596], ["Br", "4i", 0.1894, 0, 0.3141], ["Br", "4i", 0.3627, 0, 0.8063], ["Br", "8j", 0.1128, 0.1829, 0.7634]]}}, "notes_on_the_results": {"notes": ["The states at the Fermi level are averaged over about 0.1 eV. Its bands overlap so little that this average may be what gives it most of them, so they and the Sommerfeld coefficient are only rough.", "The crystal's relaxation moved far from the starting structure.", "Through its 6 Br, Na shares edges with 2 V, and corners with 2 V. Through its 4 Br, V shares an edge with 1 Na, and a corner with 1 Na.", "The strongest bonds, judged by their lengths, form chains, and the shortest contact between those is Br–Br at 3.87 Å.", "Occupations of the d shells' natural orbitals, out of 1 for each spin, with U = 1 eV on V: V, majority 0.99, 0.74, 0.31, 0.30, 0.28 and minority 0.22 × 3, 0.12, 0.10.", "The electrons with a U may settle in several states, and this is the lowest that a search found in this cell.", "It has no gap, as the valence and conduction bands overlap, by at least 0.17 eV.", "The crystal comes out as a metal with its U, which suits insulators: a U favours moments, and an order of charges or orbitals that would open a gap can be missed."]}, "run_times": {"relaxation_and_ground_state": ["The learned potential PET-OMat, first guess at the structure, which DFT may not use (11 atoms): 9 s on 4 vCPUs (AMD EPYC).", "r²SCAN+U+rVV10 single point, 5 runs (11 atoms): from 15 s (18 k-points, spin-polarised, light settings) to 23 s (24 k-points, spin-polarised) on 4 vCPUs (Intel Xeon), summing to 90 s.", "r²SCAN+U+rVV10 single point, 22 runs (spin-polarised, light settings): from 7 s (11 atoms, 96 k-points) to 29 s (22 atoms, 50 k-points) on 16 vCPUs, summing to 6.0 min.", "r²SCAN+U+rVV10 search for the lowest filling of the orbitals, 2 runs (11 atoms, 9 k-points, spin-polarised, light settings): 36 s to 4.1 min each on 4 vCPUs (Intel Xeon).", "r²SCAN+U+rVV10 relaxation, 4 runs (spin-polarised): from 27 s (11 atoms, 120 k-points, 2 steps) to 67 s (22 atoms, 128 k-points, 4 steps) on 16 vCPUs (Intel Xeon), summing to 2.8 min.", "r²SCAN+U+rVV10 single point with band energies, 3 runs (11 atoms, 256 k-points, spin-polarised): from 23 s (bands at 5 k-points) to 47 s (bands at 183 k-points) on 16 vCPUs (Intel Xeon), summing to 1.7 min.", "Together these used 3.2 vCPU-hours."]}}